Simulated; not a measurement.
{"step": "Ni(Me-amd)2* → Ni(Me-amd)* + Me-amd*", "abbreviations": {"Me-amd": "N,N'-dimethylacetamidinate, C4H9N2"}, "face": "NiAl(100)", "about": "Part of a network of reactions for the thermal atomic layer deposition of NiAl on itself. The slab was cut from the crystal at rev-vdW-DF2's lattice (a = 2.881 Å), and is 8.6 Å thick, with its lowest 57% of atoms held and Al outermost. In rev-vdW-DF2 its surface energy is 26% above that of the lowest face that was tried, (110), at chemical potentials midway between those of the film's equilibria with its two neighbouring solids. In rev-vdW-DF2's tests of this slab with Cl, CO and an adatom, a finer k-mesh than the energies' moved an energy of adsorption by up to 0.02 eV (1.4%), a wider cell (where the site was the same) by 0.007 eV (0.4%), and more held layers by 0.03 eV (1.9%), where the percentages are of those energies' mean size.", "method": "Plane-wave PAW DFT in our DFT code. rev-vdW-DF2 made the structures and vibrations, from starts that learned potentials proposed, and r²SCAN+rVV10, optB88-vdW and RPBE are single points on those structures. optB88-vdW is close kin to rev-vdW-DF2, so their agreement shows little, and RPBE has no dispersion, so it binds large fragments too weakly. A star marks what is adsorbed. Each fragment is alone in its cell on a clean face, where a film that grows is crowded and rough. Energies are electronic, with no zero-point energy unless they say so. The slab is Al72Ni54, with its lowest 72 atoms held, in a cell of 1.49 nm² by 27.5 Å, with a dipole correction. Its k-mesh is 2×2 shifted for structures and 3×3 shifted for energies, which are extrapolated from a Gaussian smearing of 0.2 eV. Each energy had a search for lower electronic states. rev-vdW-DF2's also tested for a magnet, and the other methods have spin only where it found one. Wavenumbers are with the slab held still, so by the reduced mass the stretch of a bond to one of its atoms is too low, by up to about half where that atom is much the lighter. Reactants and products are each at their lowest found, and apart, from runs that aren't among those timed here. For a metal complex that any cycle doses, a whole silane, H2, O2, O3 and N2O, that is only among the forms in which it lands from the gas. Free molecules and solids were relaxed in rev-vdW-DF2 too, in cells and meshes of their own, and each method has one cutoff for them and the slab. Atoms count as bonded within 1.22 times the sum of their covalent radii plus 0.1 Å, and hollows of different stacking aren't told apart.", "search": "The learned potential PET-MAD began 32 scans, and refined the lowest, which it also tried at 24 other places. Another learned potential climbed from 32 copies of the lowest tops. A second search began from a low pose of Ni(Me-amd)2* that DFT had relaxed. DFT tried 4 of the lowest paths, and a lower one may exist. Moves between sites and conformers are taken to be faster than the step. One calculator jumped between all these structures, which is the likely cause of any warning on its trajectory's energy.", "known_errors": ["Against 15 barriers of small molecules on Ru, Rh, Ir and NiAl, derived from measurements (three are those of functionals that match molecular beams, one of them RPBE), the mean absolute error was 0.41 eV (46% of the mean size) in rev-vdW-DF2, 0.50 (55%) in r²SCAN+rVV10, 0.35 (39%) in optB88-vdW and 0.16 (18%) in RPBE. On average rev-vdW-DF2 put the 7 from the gas 0.56 eV (77%) too low, the 5 splittings on the surface 0.29 eV (31%) too low and the 3 recombinations 0.28 eV (22%) too high. In rev-vdW-DF2, 29 differences between them of over 0.2 eV (0.87 on average) were 58% off, and 86% had the right sign. So rev-vdW-DF2 missed our pass mark (0.2 eV and 25%, with differences under 50% off and 85% right in sign). RPBE met it. Trends between faces are barely tested. No measured case had a halogen, a precursor or a large ligand, or was on Mo or a silicide.", "In all 26 whole reactions that were checked against tabulated enthalpies (of metal halides, carbonyls and RuO₄), all four methods put the way from the gaseous precursor to the film too far uphill, by a mean 1.6 to 1.9 eV a molecule (47% to 57% of the mean size). Their spread doesn't show this error, and how it's shared among the steps is unknown.", "A random 162 steps were searched again on PET-MAD alone, about three times as hard and from another seed. In rev-vdW-DF2 its top was over 0.1 eV lower (about 14% of a typical barrier) in 24, and that much higher in 11. Only 10 of the lower ones were converged saddles that lead to the products, and those were at most 0.5 eV lower.", "As a test of the program alone, VASP made r²SCAN+rVV10 single points on the same structures for 1099 steps of smaller fragments without spin. Its barriers differed from our DFT code's by a mean 0.004 eV (0.6% of their mean size), and by at most 0.03."], "outcome": "The top is a saddle that was converged on DFT's forces, with a negative curvature along its mode. DFT relaxations from its two sides gave the structures before and after it. Those could stop at 0.05 eV/Å, so either may be a shelf and no true minimum.", "top_above_the_reactants_eV": {"r²SCAN+rVV10": 0.27, "optB88-vdW": 0.2, "RPBE": 0.33}, "top_above_the_free_molecule_eV": {"rev-vdW-DF2": -6.1, "r²SCAN+rVV10": -6.4, "optB88-vdW": -6.25, "RPBE": -3.31, "range": "3.09 eV, 56% of their mean size (0.30 eV without RPBE)", "signs": "agree"}, "reaction_energy_eV": {"r²SCAN+rVV10": -0.75, "optB88-vdW": -1.07, "RPBE": -0.96, "signs": "agree"}, "rates": {"about": "By transition-state theory, at kT/h over the highest in free energy of the top and the two sides, with no tunnelling, diffusion or count of equivalent paths. Where two fragments meet, a constant is per site, and is to be multiplied by both coverages. The adsorbate's atoms vibrate harmonically on a rigid slab, with imaginary modes and those under 50 cm⁻¹ raised to that, which understates the entropy of what is loosely bound.", "°C": [200, 300, 400], "forward": {"rev-vdW-DF2_zero_point_change_to_the_top_eV": -0.07, "rev-vdW-DF2_prefactor_over_the_top_at_300_°C_per_s": "2.7e+12", "log10_rate_constant_per_s": {"rev-vdW-DF2": [10.8, 11.1, 11.4], "r²SCAN+rVV10": [10.3, 10.7, 11.0], "optB88-vdW": [11.0, 11.3, 11.5], "RPBE": [9.7, 10.2, 10.5], "range": [1.3, 1.1, 1.0], "range_without_RPBE": [0.7, 0.6, 0.5]}}, "backward": {"rev-vdW-DF2_zero_point_change_to_the_top_eV": -0.04, "rev-vdW-DF2_prefactor_over_the_top_at_300_°C_per_s": "8.4e+12", "log10_rate_constant_per_s": {"rev-vdW-DF2": [1.0, 3.1, 4.6], "r²SCAN+rVV10": [2.5, 4.3, 5.6], "optB88-vdW": [-0.2, 2.1, 3.8], "RPBE": [-0.4, 1.9, 3.6], "range": [2.9, 2.4, 2.0], "range_without_RPBE": [2.7, 2.2, 1.8]}}, "from_the_gas": {"about": "Of an ideal gas that is trapped at every collision, and then either leaves or takes this step, on 15 sites a nm².", "collisions_per_site_and_s_at_10_Pa": [5300.0, 4800.0, 4500.0], "log10_chance_per_collision": {"rev-vdW-DF2": [0.0, 0.0, 0.0], "r²SCAN+rVV10": [0.0, 0.0, 0.0], "optB88-vdW": [0.0, 0.0, 0.0], "RPBE": [0.0, 0.0, 0.0], "range": [0.0, 0.0, 0.0], "range_without_RPBE": [0.0, 0.0, 0.0]}}}, "in_rev-vdW-DF2": {"apart": {"Ni(Me-amd)2*": "Ni to 4 Al and 1 Ni; N to 1 Al (×3); C to 1 Al; N to 2 Al", "Ni(Me-amd)*": "Ni to 4 Al and 1 Ni; N to 1 Al; C to 1 Al; N to 2 Al", "Me-amd*": "N to 2 Al (×2); C to 1 Al"}, "along_the_path": {"before": {"eV_against_the_top_on_the_structures_mesh": -0.17, "parting_Ni1–C22_Å": 2.1, "bonded": "Ni to 4 Al and 1 Ni; N to 1 Al; C to 1 Al; N to 2 Al (×3); C to 2 Al"}, "top": {"eV_against_the_top_on_the_structures_mesh": 0.0, "parting_Ni1–C22_Å": 2.43, "bonded": "Ni to 4 Al and 1 Ni; N to 1 Al (×2); C to 1 Al; N to 2 Al (×2)"}, "after": {"eV_against_the_top_on_the_structures_mesh": -1.12, "parting_Ni1–C22_Å": 4.42, "bonded": "Ni to 4 Al and 1 Ni; N to 1 Al (×3); C to 1 Al; N to 2 Al"}}, "at_the_top": {"bonds_to_the_slab_Å": {"Ni1–Al(s)": [2.35, 2.43, 2.45, 2.49], "Ni1–Ni(s)": [2.76], "N6–Al(s)": [1.93], "C7–Al(s)": [2.18], "N12–Al(s)": [1.96, 2.08], "N21–Al(s)": [2.03, 2.05], "N27–Al(s)": [1.93]}, "own_bonds_Å": {"Ni1–N6": 2.09, "C2–N6": 1.47, "N6–C7": 1.52, "C7–C8": 1.53, "C7–N12": 1.51, "N12–C13": 1.48, "C17–N21": 1.48, "N21–C22": 1.49, "C22–C23": 1.52, "C22–N27": 1.42, "N27–C28": 1.46}, "bader_charge_e": -4.84, "bader_charges_e": {"Ni1": -0.9, "C2": 0.31, "N6": -1.27, "C7": -0.01, "C8": 0.02, "N12": -1.46, "C13": 0.29, "C17": 0.29, "N21": -1.44, "C22": 0.43, "C23": 0.01, "N27": -1.35, "C28": 0.32}, "work_function_eV": {"clean": 4.24, "with_it": 3.31}, "d_band_centre_of_the_bonded_atoms_when_clean_eV": -1.96, "wavenumbers_cm-1": "90i 99 106 114 126 131 135 142 154 163 176 189 223 237 251 253 262 265 269 274 289 300 337 346 354 360 372 387 409 463 502 521 538 567 646 708 710 772 865 976 987 988 1012 1034 1045 1053 1067 1071 1072 1085 1087 1097 1122 1133 1153 1155 1210 1342 1347 1377 1385 1388 1393 1405 1410 1417 1421 1426 1427 1432 1439 1444 1446 1449 1456 2839 2857 2860 2893 2900 2903 2930 2937 2958 2959 2969 2969 2970 2971 2976 2985 3007 3031", "structure_Å": "Ni1 0.00 0.00 1.30; C2 0.39 2.51 2.81; H3 0.47 3.61 2.75; H4 0.07 2.24 3.83; H5 1.40 2.11 2.64; N6 -0.51 1.97 1.78; C7 -1.91 2.58 1.75; C8 -2.29 3.31 3.03; H9 -3.32 3.67 2.94; H10 -2.22 2.70 3.94; H11 -1.65 4.20 3.17; N12 -2.89 1.47 1.45; C13 -3.37 0.75 2.65; H14 -4.01 1.38 3.28; H15 -3.97 -0.12 2.33; H16 -2.52 0.37 3.24; C17 3.66 -0.59 2.62; H18 4.58 -0.16 2.18; H19 3.95 -1.39 3.32; H20 3.17 0.23 3.18; N21 2.82 -1.12 1.52; C22 1.55 -1.74 2.00; C23 1.10 -1.31 3.39; H24 1.77 -1.72 4.17; H25 1.11 -0.22 3.49; H26 0.08 -1.66 3.59; N27 1.49 -3.13 1.74; C28 0.73 -3.95 2.68; H29 1.12 -3.87 3.71; H30 0.82 -5.01 2.38; H31 -0.35 -3.71 2.69; Ni(s) -0.04 0.07 -1.46; Al(s) 0.06 2.08 -0.06; Al(s) 2.06 0.03 0.01; Al(s) -2.10 0.15 0.04; Al(s) -0.03 -1.95 0.00; Al(s) -2.01 3.95 0.07; Al(s) -4.05 2.03 -0.03; Al(s) 3.90 -1.91 0.00; Al(s) 1.95 -3.91 0.03"}}, "notes": ["Whatever has over nine atoms other than H is in a wider cell than the rest. Each energy is taken against its own cell's clean slab."], "run_times": ["a search for a fragment's poses with the learned potential PET-MAD (157 atoms): 3,890 s on 16 vCPUs (Intel Xeon).", "a search for a step's saddles with the learned potential PET-MAD, 2 runs (157 atoms): 1,936 to 2,505 s each on 16 vCPUs (Intel Xeon).", "rev-vdW-DF2 search for a saddle and its ends in our DFT code, with the learned potential PET-MAD choosing the steps, 2 runs (157 atoms): 1,873 to 2,174 s each on 16 vCPUs (AMD EPYC, Intel Xeon).", "rev-vdW-DF2 relaxation of a slab in our DFT code (126 atoms): 69 s on 16 vCPUs (Intel Xeon).", "rev-vdW-DF2 single point on a slab in our DFT code, with a search for lower electronic states, 3 runs (126 to 157 atoms): 41 to 1,106 s each on 16 vCPUs (AMD EPYC, Intel Xeon).", "r²SCAN+rVV10 single point on a slab in our DFT code, with a search for lower electronic states, 2 runs (126 to 157 atoms): 271 to 311 s each on 16 vCPUs (AMD EPYC, Intel Xeon).", "optB88-vdW single point on a slab in our DFT code, with a search for lower electronic states, 2 runs (126 to 157 atoms): 123 to 259 s each on 16 vCPUs (Intel Xeon).", "RPBE single point on a slab in our DFT code, with a search for lower electronic states, 2 runs (126 to 157 atoms): 196 to 227 s each on 16 vCPUs (Intel Xeon).", "searches for saddles and their ends with a learned potential, and not DFT (157 atoms): 24 s on one shared H100.", "rev-vdW-DF2 force constants of an adsorbate by finite differences in our DFT code, 6 runs (157 atoms): 812 to 3,945 s each on 16 vCPUs (AMD EPYC, Intel Xeon)."]}